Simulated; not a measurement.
{"formula": "SrAg2Ga", "space_group": "Pnma", "property": "optical response and colour of a metal", "method": {"name": "r²SCAN", "program": "dft", "known_error": "In our tests on 21 metals, its reflectance near 633 nm missed the measured one by 4 percentage points in the median, but by 19 to 28 in copper, TiN and AuAl₂, and in an earlier test by 38 in VN."}, "notes": ["The spectrum is that of independent particles, without local fields or spin–orbit coupling. The free electrons' damping isn't calculated, but taken as 0.1 eV. The transitions between bands are smeared by 0.1 eV, and their lifetimes, which would smooth peaks and dips, are left out.", "A reflectance is a flat surface's at normal incidence, and the colour is that of its mirror reflection in daylight. They and ε are means over polarisations. The film is free-standing and has that mean ε, and the sunlight is AM1.5G. The sphere is far smaller than the wavelength, and a value for a range is a mean over photon energy.", "r²SCAN puts the filled d bands of Ag too high, so any transitions from them begin too low, in a true metal by some tenths of an eV.", "The lowest plasmon is taken as the first energy at which ε₁ rises through zero with an ε₂ under 2, or under 5 if that zero is sharp. The strongest peak of energy loss can lie far higher. Over 8 eV ε₁ often grazes zero, so the plasmon can be many eV wide, and another zero could have counted. Its energy hasn't been tested against measurement."], "caution": "The crystal's structure or ground state is in some doubt; see the notes after the results.", "structure": {"cell": {"a": 8.119, "b": 7.324, "c": 6.084}, "sites": [["Sr", "4c", 0.03, 0.25, 0.1402], ["Ag", "8d", 0.173, 0.057, 0.5902], ["Ga", "4c", 0.3699, 0.25, 0.8579]], "relaxed_in": "r²SCAN", "starting_structure": "a calculated one from the Alexandria database"}, "values": {"unscreened_plasma_energy_of_free_electrons_eV": 2.66, "least_unscreened_plasma_energy_over_polarisations_eV": 1.93, "polarisation_of_plasmon_and_onset": "along b", "lowest_plasmon_eV": 8.58, "interband_onset_eV": null, "reflectance_percent": {"450 nm": 65, "550 nm": 62, "633 nm": 61, "650 nm": 61}, "permittivity_at_633_nm": {"ε1": -5.1, "ε2": 22}, "interband_ε2": {"0.5 eV": 52, "0.75 eV": 41, "1 eV": 45, "1.25 eV": 30, "1.5 eV": 28, "2 eV": 22, "3 eV": 7.6, "5 eV": 3.9}, "plasmonic_quality_−ε1/ε2_at_633_nm": 0.23, "colour_CIELAB": {"L*": 83, "a*": 0, "b*": -2, "C*": 2}, "sunlight_absorbed_by_an_opaque_piece_percent": 38, "daylight_through_a_10_nm_film_percent": 22, "width_of_hyperbolic_range_eV": 0.0, "absorption_of_a_small_sphere_in_water_um2_per_um3": {"400 to 700 nm": 18, "700 to 1350 nm": 4.8}, "mean_interband_ε2_from_800_to_2500_nm": 38}, "ground_state": {"method": "r²SCAN", "program": "dft", "energy_above_hull_meV_per_atom": 49, "magnetic_order": "none"}, "notes_on_the_results": {"notes": ["The free electrons' plasma energy is 2.66 eV (1.9 along a, 3.4 along b and 2.4 along c). The plasmon is given for light polarised along b, where the crystal conducts best. That polarisation's ε₁ first rises through zero at 0.71 eV, but with an ε₂ of 48 that is too damped to count as a plasmon. The lowest zero that is sharp, or has little loss, is the plasmon at 8.58 eV.", "Up to 8 eV, the mean ε₂ of the transitions between bands has a local peak of 4.0 at 5.1 eV. For light polarised along b, the ε₂ of the transitions between bands is already over 1 at 0.3 eV, the lowest energy that is looked at, so no onset is given. A clear window, in which it stays under 1 just above the plasmon, is looked for only where the plasmon lies under 5 eV.", "At 633 nm, by axis, ε is −8.0 + 28i along a, −10 + 17i along b and 3.2 + 21i along c. Depending on the polarisation, it reflects 64% along a, 66% along b and 53% along c, a contrast of 13 points.", "Between 0.5 and 5 eV, a small sphere of it in water absorbs with its most prominent peak at 4.16 eV, where its cross-section for each volume is 117 μm² per μm³ and ε is −2.6 + 2.4i for the polarisation that absorbs most. The sphere's plasmon needs ε₁ near −3.5 and a small ε₂.", "From 0.97 eV to 2.04 eV, ε₁ is negative for one polarisation and positive for another, and that is the widest of several such stretches. But to count as hyperbolic it has to be larger in size than ε₂ in both, and no such range is 0.05 eV wide. Within that stretch it comes nearest at 1.88 eV, where ε is −7.0 + 30i along a, −12 + 18i along b and 3.8 + 19i along c.", "The remaining notes are on the crystal's structure and ground state.", "Learned potentials relaxed some other structures of this formula and put them higher, and DFT didn't calculate them, so one may still be lower."]}, "run_times": {"this_property": ["r²SCAN single point with independent-particle optics (16 atoms, 160 k-points, 80-point k-mesh for the optics, 246 bands, k·p interpolation between the k-points): 8.1 min on 4 vCPUs (Intel Xeon)."]}}